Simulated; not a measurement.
{"formula": "Sr2MgAu3Ga4", "space_group": "P-4m2", "property": "electric field gradients and quadrupole couplings", "method": {"name": "r²SCAN", "program": "dft", "known_error": "In our tests on 74 crystals, 83 quadrupole couplings of various elements lay typically 10% from the measured ones, and within 25% four times in five, though small ones can be far off."}, "notes": ["Spin–orbit coupling is left out, which can move the gradients at and beside Au. In our tests it moved some heavy elements' by next to nothing, and Bi's in Bi₂Se₃ by over half."], "caution": "Some of these results are doubtful; see the notes after them.", "structure": {"cell": {"a": 4.407, "c": 11.162}, "sites": [["Sr", "2g", 0, 0.5, 0.2563], ["Mg", "1a", 0, 0, 0], ["Au", "1b", 0.5, 0.5, 0], ["Au", "2g", 0, 0.5, 0.6281], ["Ga", "1c", 0.5, 0.5, 0.5], ["Ga", "1d", 0, 0, 0.5], ["Ga", "2g", 0, 0.5, 0.8597]], "relaxed_in": "r²SCAN", "starting_structure": "a calculated one from the Alexandria database"}, "values": {"sites": null}, "ground_state": {"method": "r²SCAN", "program": "dft", "energy_above_hull_meV_per_atom": 58, "magnetic_order": "none"}, "notes_on_the_results": {"notes": ["The gradients are for atoms at rest. Vzz is the tensor's principal value of largest size, in 10²¹ V/m², and η its asymmetry. C_Q is the size of eQVzz/h, for ¹⁹⁷Au, which has spin 3/2 and Q = +547 mb (Stone, IAEA, INDC(NDS)-0833, 2021). A site's number counts its element's sites in the structure's order. None is given as a value, since a gradient at Au didn't settle.", "The gradient at Au1 didn't settle, since its Vzz of about −1.34 changes by 0.67 on a coarser mesh of k-points.", "At Au2, Vzz = −4.05 along c (towards a neighbouring Ga) and η = 0.57, so ¹⁹⁷Au has C_Q = 53.6 MHz and its NQR line at 28.2 MHz.", "By Löwdin's projections, Au2's d orbitals hold 9.55 electrons, and dxy + dx²−y² − (dxz + dyz)/2 − dz² is −0.01, with z along the axis of Vzz. These counts move charge from anions to cations, so they compare only between sites with like neighbours, and to about 0.03 electron. A positive imbalance makes Vzz more positive, but uneven p orbitals, which aren't counted, often outweigh it.", "Vzz at other sites: Sr +3.19, Mg −0.55, Ga1 −2.36, Ga2 −2.64, Ga3 +1.51.", "At another element's site that isn't called unsure, a coarser mesh of k-points may change the gradient by up to a quarter, or by 0.04 × 10²¹ V/m² where it is small."]}, "run_times": {"this_property": ["r²SCAN single point with electric field gradients (10 atoms, 1,960 k-points, 800 eV cutoff): 1.9 min on 16 vCPUs (AMD EPYC).", "r²SCAN single point with electric field gradients (10 atoms, 800 k-points, 800 eV cutoff): 2.8 min on 4 vCPUs (AMD EPYC).", "r²SCAN single point (10 atoms, 384 k-points): 45 s on 4 vCPUs (AMD EPYC).", "Together these used 46 vCPU-minutes."]}}